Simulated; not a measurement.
{"subject": "wurtzite CdS with I on 1.39% of the S sites (2.8×10²⁰ cm⁻³)", "series": ["Dopants on 1.39% of the S sites of wurtzite CdS (2.8×10²⁰ cm⁻³)", "I on S in wurtzite CdS"], "host": {"name": "wurtzite CdS", "space_group": "P6_3mc", "conventional_vectors_ang": {"a": [2.072, 3.588, 0.0], "b": [2.072, -3.588, 0.0], "c": [0.0, 0.0, -6.736]}, "about": "Its lattice was relaxed beforehand in our DFT code, with r²SCAN+rVV10.", "conduction_edge_at": "Γ", "valence_edge_at": "Γ"}, "cell": {"about": "One neutral dopant in a periodic cell with the undoped lattice, so the dopants form an ordered array, all of them substitutional, with no pairs, clusters or compensating defects. It doesn't show whether so much can be dissolved, or how much of it would be active in a real sample. In particular, one neutral dopant can't form a negative DX centre by taking another's electron.", "formula": "Cd72S71I", "nearest_dopants_apart_ang": 14.4, "vectors_ang": [[0.0, 14.354, 0.0], [-12.431, 7.177, 0.0], [0.0, 0.0, 20.208]]}, "structure": {"method": "r²SCAN in VASP 6.6.1 (our patched build), on a k-mesh of 3×3×3, through Γ, with our own optimiser. PBEsol first relaxed 6 starts with no symmetry in a cell of 72 atoms: the dopant on its site, with its neighbours moved out or in, with a bond broken in either of two ways, and shaken. r²SCAN then relaxed the lowest few there, each with the symmetry that it nearly had, and the best once more with no symmetry and a bond stretched. The lowest, and up to three others that might be lower at this concentration, were then relaxed in this cell. A form with less symmetry is taken only if it's lower by about 0.03 eV. In r²SCAN, a dopant whose valence differs from the replaced atom's began with a moment, and unless one is given lost it, or was lower without it. A hybrid's own relaxation, which wasn't run, might trap a carrier that this leaves free.", "site": "S site, beside 4 Cd", "point_group": "3m", "keeps_the_site's_symmetry": true, "dopant's_move_ang": 0.04, "bonds_ang": ["Cd 2.954", "Cd 2.954", "Cd 2.954", "Cd 2.990"], "the_replaced_atom's_bonds_ang": ["Cd 2.532", "Cd 2.532", "Cd 2.532", "Cd 2.538"], "atoms_near_the_dopant_ang": ["I 0.000 0.000 0.000", "Cd 0.000 2.777 1.006", "Cd -2.405 -1.389 1.006", "Cd 2.405 -1.389 1.006", "Cd 0.000 0.000 -2.990", "S 0.000 2.452 -3.384", "S -2.124 -1.226 -3.384", "S 2.124 -1.226 -3.384", "S -2.117 3.626 0.020", "S 4.199 0.020 0.020", "S 2.117 3.626 0.020", "S -2.082 -3.646 0.020", "S -4.199 0.020 0.020", "S 2.082 -3.646 0.020"]}, "lattice_strain": {"method": "r²SCAN in VASP 6.6.1 (our patched build): the doped cell's stress, less the undoped cell's and corrected for the plane waves' cutoff and the forces left on its atoms, over the host's stiffness. This is the strain that would free the cell, to first order, averaged over the dopant's orientations. It includes the free carriers' own effect. The bands below are at the undoped lattice, and the gap's further change is the undoped host's under this strain, in r²SCAN.", "known_error": "Against measured lattices, for 17 dopants in Si, Ge, diamond, GaAs, GaSb and two oxides, the median error in the strain over the dopants' density was 0.25 Å³, or 9%, with every sign right, which passed our check. In those oxides, Nb's in SrTiO₃ was 1% too large, and Sn's in In₂O₃ 37% too small. It has no layered host.", "mean_linear_strain_percent": 0.256, "by_axis_percent": {"across c": 0.22, "along c": 0.329}, "linear_strain_over_the_dopants'_density_ang3": 9.24, "gap's_further_change_eV": -0.021}, "bands": {"method": "Each method is a self-consistent run in VASP 6.6.1 (our patched build) on the structure above, with a Gaussian smearing of 0.08 eV and no spin–orbit coupling. Our own script unfolds its orbitals by projecting them on the host's Bloch states. A doped cell's band edge is where most of the weight of the host's edge state has gone, so the dopant's own states may lie in the gap beyond it. Where the dopant splits degenerate states, an edge or valley is the mean of those that fold onto one k-point of the cell. Changes are from the same cell with no dopant, and an edge's own shift is against the mean potential at the cores of the host's atoms beyond the dopant's neighbours. A share on an atom is that of the weight within all the atoms' spheres. Carriers count as free where over half of their orbital (or 35%, if that gives a whole number of them) lies on the host's few states nearest the edge, or nearly all on its nearest dozen, and the edge itself holds some. Two filled orbitals that share one such state evenly count as one. The plane waves reach 330 eV, with the PAW files Cd_GW, I_GW and S_GW. The undoped host's Fermi surface for that many carriers comes from fine k-meshes of its primitive cell, in the same method, at 0 K, and gives the rigid bands' values. The unfolded band's shift and slope at one pair of k-points then give the values with the dopant, and those with the same carriers in a uniform background in its place. Those points lie away from the array's Bragg planes, on HSE06's surface for the nearest of 0.5, 1, 2 or 3 carriers in the cell. An ordered array also slows an orbital just by mixing in the host's states that it folds nearby, as a random alloy wouldn't. So the slope is divided by that which the same mixture of up to 14 of the nearest would have in the rigid bands. The Fermi level and the edges keep the array's repulsion between those states, except among nearly level ones, whose mean is taken. The optical mass is ne²/ε₀ωp², with ωp unscreened, so a measured plasma edge lies lower by about √ε∞. It has no enhancement by phonons. None of these functionals has the carriers' dynamical screening, which narrows a real doped crystal's gap, and only the hybrid has part of their exchange. The absorption edge is the lowest vertical transition that the carriers don't block, whether or not it's allowed, with no excitons or band tails. The band that holds no carriers is taken to shift as its edge does. The array folds host states near the conduction edge onto each other, and the dopant's self-consistent potential mixes them. The scattering potential is the root-mean-square matrix element between those that first become nearly level, about 0.46 eV from the edge and 0.31 Å⁻¹ apart, times the cell's volume. Where a second band is nearly level at the same wavevector, the mean includes the element with it too, which may be zero by symmetry. In the Born approximation the rate of scattering between them goes as its square. It isn't a mobility, and says nothing of scattering between other states. It's left out where the dopant mixes them strongly with further levels.", "known_error": "The masses missed our check against measured plasma energies: for 10 pairs of host and dopant, HSE06's median error was 32%, and the meta-GGAs' 19 to 34%. In HSE06, Mo in In₂O₃ got no mass, and counts as a miss. P in Ge was within 1%, Sn in In₂O₃ about 10% too light, C in GaAs 45% too heavy, and Nb in SrTiO₃ 65% too light. Two labs' masses for Al in ZnO themselves differ by a factor of 1.8. The rise of the absorption edge, or of the Fermi level over the valence edge, missed our check: for 10 donors in oxides and GaN, HSE06's was always above the measured one, by a median of 0.24 eV, or 82%, and the meta-GGAs' by 0.23 to 0.29 eV. It had the right order in 39 of the 41 pairs of one lab's samples that differ by over 0.05 eV. The gap's narrowing by carriers missed our check: for Si in β-Ga₂O₃ and Zn in GaAs, HSE06 gave only about 12% of that inferred from measurements, and the meta-GGAs about 5%. In our tests on F in ZnO and Al in Si, a cutoff of 620 eV with finer grids moved the meta-GGAs' change of gap, Fermi level and mass by at most 1%. For Al in 54 atoms of Si, a finer k-mesh moved HSE06's by 3%, 1% and under 1%. The array's shape matters. For 147 dopants in two shapes of cell, scaled to one concentration, r²SCAN's change of gap differed by a median of 0.012 eV (28% of it), and for one in ten by over 0.04 eV, or more than its own size. Between two shapes of cell, for 120 donors and acceptors in r²SCAN, the dopant's effect on the Fermi level differed by a median of 0.006 eV (2% of its depth), and for one in ten by over 0.04 eV (9%). Its effect on the mass differed by under 4% of the mass for nine in ten.", "r²SCAN, a meta-GGA": {"k_mesh": "3×3×3, through Γ", "spin": "It was run without spin.", "outcome": "Each dopant gives 1 free electron to the host's conduction band, or 2.8×10²⁰ cm⁻³.", "undoped_gap_eV": 1.659, "gap_change_eV": -0.001, "conduction_edge": {"shift_eV": -0.013, "weight_kept_percent": 99, "on_the_dopant_percent": 0.4}, "valence_edge": {"shift_eV": -0.013, "weight_kept_percent": 98, "on_the_dopant_percent": 0.3, "split_between": [{"shift_eV": -0.238, "weight_percent": 7}, {"shift_eV": 0.005, "weight_percent": 91}]}, "free_electrons": {"with_the_dopant": {"fermi_level_above_the_conduction_edge_eV": 0.676, "fermi_level_above_the_valence_edge_eV": 2.334, "absorption_edge's_rise_eV": 0.764, "optical_mass_in_electron_masses": 0.305, "unscreened_plasma_energy_eV": 1.12}, "undoped_in_a_uniform_background": {"gap_change_eV": -0.008, "fermi_level_above_the_conduction_edge_eV": 0.68, "absorption_edge's_rise_eV": 0.76, "optical_mass_in_electron_masses": 0.304, "unscreened_plasma_energy_eV": 1.12}, "undoped_with_rigid_bands": {"fermi_level_above_the_conduction_edge_eV": 0.679, "absorption_edge's_rise_eV": 0.767, "optical_mass_in_electron_masses": 0.304, "optical_mass_by_axis": {"across c": 0.314, "along c": 0.286}, "unscreened_plasma_energy_eV": 1.12, "states_at_the_fermi_level_per_eV_cm3": 8.2e+20}, "rigid_bands'_change_with_spin_orbit_coupling": {"fermi_level's_depth_eV": -0.001, "optical_mass_percent": 0}}, "band_at_the_fermi_surface": {"slope_over_the_undoped_band's": 1.0, "with_only_the_seven_nearest_put_down_to_the_array": 1.0, "with_the_array's_own_slowing": 1.0, "weight_kept_percent": 99, "on_the_dopant_percent": 0.6, "mostly_in_its_shell": "s", "on_the_replaced_atom_when_undoped_percent": 0.7}, "scattering_potential_for_electrons_eV_ang3": 110.0}, "TASK, a meta-GGA made for band gaps": {"k_mesh": "3×3×3, through Γ", "spin": "It was run without spin.", "outcome": "Each dopant gives 1 free electron to the host's conduction band, or 2.8×10²⁰ cm⁻³.", "undoped_gap_eV": 2.785, "gap_change_eV": -0.024, "conduction_edge": {"shift_eV": -0.034, "weight_kept_percent": 99, "on_the_dopant_percent": 0.4}, "valence_edge": {"shift_eV": -0.01, "weight_kept_percent": 98, "on_the_dopant_percent": 0.2, "split_between": [{"shift_eV": -0.243, "weight_percent": 7}, {"shift_eV": 0.008, "weight_percent": 91}]}, "free_electrons": {"with_the_dopant": {"fermi_level_above_the_conduction_edge_eV": 0.57, "fermi_level_above_the_valence_edge_eV": 3.332, "absorption_edge's_rise_eV": 0.635, "optical_mass_in_electron_masses": 0.331, "unscreened_plasma_energy_eV": 1.07}, "undoped_in_a_uniform_background": {"gap_change_eV": -0.025, "fermi_level_above_the_conduction_edge_eV": 0.574, "absorption_edge's_rise_eV": 0.638, "optical_mass_in_electron_masses": 0.33, "unscreened_plasma_energy_eV": 1.08}, "undoped_with_rigid_bands": {"fermi_level_above_the_conduction_edge_eV": 0.571, "absorption_edge's_rise_eV": 0.66, "optical_mass_in_electron_masses": 0.331, "optical_mass_by_axis": {"across c": 0.345, "along c": 0.305}, "unscreened_plasma_energy_eV": 1.07, "states_at_the_fermi_level_per_eV_cm3": 8.9e+20}}, "band_at_the_fermi_surface": {"slope_over_the_undoped_band's": 1.0, "with_only_the_seven_nearest_put_down_to_the_array": 1.0, "with_the_array's_own_slowing": 1.0, "weight_kept_percent": 98, "on_the_dopant_percent": 0.5, "on_the_replaced_atom_when_undoped_percent": 0.6}, "scattering_potential_for_electrons_eV_ang3": 160.0}, "LAK, a meta-GGA made for gaps and bonding": {"k_mesh": "3×3×3, through Γ", "spin": "It was run without spin.", "outcome": "Each dopant gives 1 free electron to the host's conduction band, or 2.8×10²⁰ cm⁻³.", "undoped_gap_eV": 2.002, "gap_change_eV": 0.006, "conduction_edge": {"shift_eV": -0.008, "weight_kept_percent": 99, "on_the_dopant_percent": 0.4}, "valence_edge": {"shift_eV": -0.013, "weight_kept_percent": 98, "on_the_dopant_percent": 0.3, "split_between": [{"shift_eV": -0.234, "weight_percent": 8}, {"shift_eV": 0.006, "weight_percent": 91}]}, "free_electrons": {"with_the_dopant": {"fermi_level_above_the_conduction_edge_eV": 0.622, "fermi_level_above_the_valence_edge_eV": 2.63, "absorption_edge's_rise_eV": 0.714, "optical_mass_in_electron_masses": 0.317, "unscreened_plasma_energy_eV": 1.1}, "undoped_in_a_uniform_background": {"gap_change_eV": 0.0, "fermi_level_above_the_conduction_edge_eV": 0.625, "absorption_edge's_rise_eV": 0.711, "optical_mass_in_electron_masses": 0.316, "unscreened_plasma_energy_eV": 1.1}, "undoped_with_rigid_bands": {"fermi_level_above_the_conduction_edge_eV": 0.625, "absorption_edge's_rise_eV": 0.711, "optical_mass_in_electron_masses": 0.316, "optical_mass_by_axis": {"across c": 0.325, "along c": 0.299}, "unscreened_plasma_energy_eV": 1.1, "states_at_the_fermi_level_per_eV_cm3": 8.5e+20}}, "band_at_the_fermi_surface": {"slope_over_the_undoped_band's": 1.0, "with_only_the_seven_nearest_put_down_to_the_array": 1.0, "with_the_array's_own_slowing": 0.99, "weight_kept_percent": 99, "on_the_dopant_percent": 0.6, "mostly_in_its_shell": "s", "on_the_replaced_atom_when_undoped_percent": 0.7}, "scattering_potential_for_electrons_eV_ang3": 130.0}, "no_result": {"HSE06": "It wasn't run in this cell."}, "agreement": "The methods agree on the number of free carriers. At the undoped lattice the gap changes by no more than 0.01 eV in r²SCAN and LAK, and narrows in TASK. Against the rigid bands', the optical mass changes by no more than 8% in r²SCAN, TASK and LAK."}, "run_times": ["PBEsol relaxation of a doped cell in VASP, 6 runs (72 atoms): 837 to 1,744 s each on 8 vCPUs (AMD EPYC, Intel Xeon).", "r²SCAN relaxation of a doped cell in VASP, 3 runs (72 to 144 atoms): 783 to 5,947 s each on 32 vCPUs (AMD EPYC).", "r²SCAN bands of the doped cell in VASP (144 atoms): 2,067 s on 32 vCPUs (Intel Xeon).", "r²SCAN bands of the undoped cell in VASP (144 atoms): 1,993 s on 32 vCPUs (AMD EPYC).", "r²SCAN bands of the undoped cell with carriers in a uniform background in VASP (144 atoms): 2,846 s on 32 vCPUs (AMD EPYC).", "TASK bands of the doped cell in VASP (144 atoms): 6,024 s on 32 vCPUs (AMD EPYC).", "TASK bands of the undoped cell in VASP (144 atoms): 6,818 s on 32 vCPUs (Intel Xeon).", "TASK bands of the undoped cell with carriers in a uniform background in VASP (144 atoms): 1,752 s on 32 vCPUs (AMD EPYC).", "LAK bands of the doped cell in VASP (144 atoms): 4,988 s on 32 vCPUs (AMD EPYC).", "LAK bands of the undoped cell in VASP (144 atoms): 3,394 s on 32 vCPUs (AMD EPYC).", "LAK bands of the undoped cell with carriers in a uniform background in VASP (144 atoms): 3,995 s on 32 vCPUs (AMD EPYC).", "r²SCAN stress of the doped cell in VASP (144 atoms): 4,328 s on 32 vCPUs (Intel Xeon).", "r²SCAN stress of the undoped cell in VASP (144 atoms): 5,364 s on 32 vCPUs (AMD EPYC)."]}